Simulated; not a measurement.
{"formula": "CaNi4Sb12", "space_group": "Im-3", "property": "Bader charges", "method": {"name": "r²SCAN, with Bader's analysis of the density", "program": "our DFT code", "known_error": "In our tests on over 100 crystals, our DFT code's and VASP's mean charges of an element differed by 0.01 e in the median, and by about 0.3 e at most, in perchlorates, where our DFT code's match a calculation with all the electrons."}, "notes": ["A Bader charge is not an oxidation state: in a salt it's usually smaller, and in an alloy it also counts how the atoms share the space.", "Our own script averages the atoms' charges, and gives any maximum of the density on a bond between two like atoms of a non-metal or metalloid to those atoms.", "Electrons between the atoms, as in an electride, count as an atom's unless the density has a maximum there.", "The values leave out spin–orbit coupling."], "values": {"mean_charges_e": {"Ca": 1.4, "Ni": -0.24, "Sb": -0.04}, "mean_basin_volumes_Å3": {"Ca": 15.3, "Ni": 14.1, "Sb": 27.2}}, "structure": {"cell": {"a": 9.266}, "sites": [["Ca", "2a", 0, 0, 0], ["Ni", "8c", 0.25, 0.25, 0.25], ["Sb", "24g", 0, 0.16, 0.3367]], "relaxed_in": "r²SCAN", "starting_structure": "a calculated one from the Alexandria database"}, "ground_state": {"method": "r²SCAN", "program": "our DFT code", "energy_above_hull_meV_per_atom": 59, "magnetic_order": "none"}, "run_times": {"this_property": ["Our DFT code, r²SCAN single point with Bader charges (17 atoms, 6×6×6 k-mesh): 86 s on 4 vCPUs (Intel Xeon)."]}}